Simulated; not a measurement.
{"material": "amorphous Sc₀.₉Al₀.₁O₁.₅ on 4H-SiC", "family": "amorphous insulators on GaN and silicon carbide", "design": {"channel": "4H-SiC", "host": "Sc", "guest": "Al", "share": 0.1, "nitrogen": 0}, "what": "one periodic stack of amorphous Sc₀.₉Al₀.₁O₁.₅ and 4H-SiC(0001), with two interfaces", "formula": "Al4Sc36C120H24O72Si120", "method": "Quenched from the melt with the learned potential PET-MAD, and partly relaxed in r²SCAN with the channel's inner planes held. The barriers use this stack's line-up, HSE06 edges for the channel, and dielectric-dependent PBE0 edges for the vibrating glass. The channel is two mirrored halves, whose backs are capped with hydrogen and face each other across a gap.", "check_against_measurements": {"summary": "Barriers for holes were compared with 18 photoemission values from three groups, mostly of simple oxides on GaN. A change of insulator within one group's values was 0.63 eV off, against 1.03 eV for predicting no change, but among the metal oxides alone it was hardly better than predicting no change. Barriers for electrons failed the same check (1.6 eV off, no better than no change), and oxynitrides, the interface's own dipole and the other properties are unchecked.", "properties": {"barrier for holes": {"bar": "missed, with an error in a change of 0.63 eV, where 0.5 was allowed and predicting no change gives 1.03", "least_change_taken_as_resolved": "0.65 eV"}}, "failed": {"barrier for electrons": "an error in a change of 1.63 eV, against a bar of 0.50 and 1.60 for predicting no change"}}, "known_limit": "Against 12 measured cases on GaN and SiC, ten of this method's conduction edges were within about 0.8 eV, as often high as low. MgO's was about 3 eV too low, and that of an oxide of Al and Ti 1.5 eV too high. So a change in the barrier for electrons between insulators was no better than predicting none.", "caveats": ["By our own rule, a cell is partly crystallised if its cations' strongest Bragg peak is over half a perfect crystal's. Glassy ones have 0.15 to 0.4 of it, and some lie between.", "The hybrid's gaps of these glasses can miss those of real films by about 2 eV either way. Silica's is 9.9 eV against a measured 8.9 (Afanas'ev and Stesmans, 2000), and MgO's barriers on GaN are 2.3 eV for holes and 0.1 for electrons, against a measured 1.2 and 2.8 (Supardan and colleagues, 2019)."], "quench_ps": 14.1, "partly_crystallised": false, "strongest_bragg_peak_of_the_cations": 0.487, "barriers_ev": {"electrons": 0.26, "holes": 2.561}, "r2scan_gap_at_one_k_point_ev": 2.753, "largest_force_left_ev_angstrom": 0.063, "structure_from_learned_potential": {"lattice_angstrom": [[9.228, 5.328, 0.0], [-9.228, 5.328, 0.0], [0.0, 0.0, 43.253]], "sites_fractional": [["Si", 0.0002, 0.5017, 0.6351], ["Si", 0.1691, 0.8345, 0.6335], ["Si", 0.0007, 0.0021, 0.6334], ["Si", 0.1676, 0.3356, 0.6339], ["Si", 0.3346, 0.6668, 0.6337], ["Si", 0.3365, 0.1696, 0.6329], ["Si", 0.5001, 0.5008, 0.6331], ["Si", 0.6697, 0.8351, 0.6353], ["Si", 0.5008, 0.001, 0.6335], ["Si", 0.6673, 0.3346, 0.6341], ["Si", 0.8323, 0.6678, 0.6349], ["Si", 0.8346, 0.1691, 0.634], ["C", 0.1668, 0.6669, 0.6197], ["C", 0.3336, 0.0004, 0.6187], ["C", 0.1672, 0.1684, 0.6192], ["C", 0.3331, 0.5006, 0.6191], ["C", 0.5021, 0.8334, 0.6197], ["C", 0.5023, 0.3348, 0.6187], ["C", 0.6685, 0.6687, 0.6194], ["C", 0.8347, 0.0024, 0.6196], ["C", 0.6681, 0.1685, 0.6196], ["C", 0.8349, 0.5025, 0.62], ["C", 0.0004, 0.8339, 0.6202], ["C", 0.0008, 0.3363, 0.6195], ["Si", 0.1665, 0.6665, 0.5757], ["Si", 0.3332, 0.9998, 0.5753], ["Si", 0.1665, 0.1671, 0.5755], ["Si", 0.3332, 0.5001, 0.5755], ["Si", 0.5005, 0.8331, 0.5759], ["Si", 0.5007, 0.3335, 0.5754], ["Si", 0.6672, 0.6672, 0.5758], ["Si", 0.8334, 0.0004, 0.5757], ["Si", 0.6669, 0.167, 0.5757], ["Si", 0.8336, 0.5006, 0.5759], ["Si", 0.9998, 0.8333, 0.5758], ["Si", 0.0, 0.3341, 0.5757], ["C", 0.1667, 0.5, 0.5609], ["C", 0.3333, 0.8333, 0.5609], ["C", 0.1667, 1.0, 0.5609], ["C", 0.3333, 0.3333, 0.5609], ["C", 0.5, 0.6667, 0.5609], ["C", 0.5, 0.1667, 0.5609], ["C", 0.6667, 0.5, 0.5609], ["C", 0.8333, 0.8333, 0.5609], ["C", 0.6667, 1.0, 0.5609], ["C", 0.8333, 0.3333, 0.5609], ["C", 0.0, 0.6667, 0.5609], ["C", 0.0, 0.1667, 0.5609], ["Si", 0.1667, 0.5, 0.5172], ["Si", 0.3333, 0.8333, 0.5172], ["Si", 0.1667, 1.0, 0.5172], ["Si", 0.3333, 0.3333, 0.5172], ["Si", 0.5, 0.6667, 0.5172], ["Si", 0.5, 0.1667, 0.5172], ["Si", 0.6667, 0.5, 0.5172], ["Si", 0.8333, 0.8333, 0.5172], ["Si", 0.6667, 1.0, 0.5172], ["Si", 0.8333, 0.3333, 0.5172], ["Si", 0.0, 0.6667, 0.5172], ["Si", 0.0, 0.1667, 0.5172], ["C", 0.1667, 0.6667, 0.5026], ["C", 0.3333, 0.0, 0.5026], ["C", 0.1667, 0.1667, 0.5026], ["C", 0.3333, 0.5, 0.5026], ["C", 0.5, 0.8333, 0.5026], ["C", 0.5, 0.3333, 0.5026], ["C", 0.6667, 0.6667, 0.5026], ["C", 0.8333, 0.0, 0.5026], ["C", 0.6667, 0.1667, 0.5026], ["C", 0.8333, 0.5, 0.5026], ["C", 0.0, 0.8333, 0.5026], ["C", 0.0, 0.3333, 0.5026], ["Si", 0.1667, 0.6667, 0.4589], ["Si", 0.3333, 0.0, 0.4589], ["Si", 0.1667, 0.1667, 0.4589], ["Si", 0.3333, 0.5, 0.4589], ["Si", 0.5, 0.8333, 0.4589], ["Si", 0.5, 0.3333, 0.4589], ["Si", 0.6667, 0.6667, 0.4589], ["Si", 0.8333, 0.0, 0.4589], ["Si", 0.6667, 0.1667, 0.4589], ["Si", 0.8333, 0.5, 0.4589], ["Si", 0.0, 0.8333, 0.4589], ["Si", 0.0, 0.3333, 0.4589], ["C", 1.0, 0.5, 0.4445], ["C", 0.1667, 0.8333, 0.4445], ["C", 0.0, 0.0, 0.4445], ["C", 0.1667, 0.3333, 0.4445], ["C", 0.3333, 0.6667, 0.4445], ["C", 0.3333, 0.1667, 0.4445], ["C", 0.5, 0.5, 0.4445], ["C", 0.6667, 0.8333, 0.4445], ["C", 0.5, 1.0, 0.4445], ["C", 0.6667, 0.3333, 0.4445], ["C", 0.8333, 0.6667, 0.4445], ["C", 0.8333, 0.1667, 0.4445], ["Si", 1.0, 0.5, 0.4007], ["Si", 0.1667, 0.8333, 0.4007], ["Si", 0.0, 0.0, 0.4007], ["Si", 0.1667, 0.3333, 0.4007], ["Si", 0.3333, 0.6667, 0.4007], ["Si", 0.3333, 0.1667, 0.4007], ["Si", 0.5, 0.5, 0.4007], ["Si", 0.6667, 0.8333, 0.4007], ["Si", 0.5, 1.0, 0.4007], ["Si", 0.6667, 0.3333, 0.4007], ["Si", 0.8333, 0.6667, 0.4007], ["Si", 0.8333, 0.1667, 0.4007], ["C", 0.1667, 0.6667, 0.3862], ["C", 0.3333, 0.0, 0.3862], ["C", 0.1667, 0.1667, 0.3862], ["C", 0.3333, 0.5, 0.3862], ["C", 0.5, 0.8333, 0.3862], ["C", 0.5, 0.3333, 0.3862], ["C", 0.6667, 0.6667, 0.3862], ["C", 0.8333, 0.0, 0.3862], ["C", 0.6667, 0.1667, 0.3862], ["C", 0.8333, 0.5, 0.3862], ["C", 0.0, 0.8333, 0.3862], ["C", 0.0, 0.3333, 0.3862], ["H", 0.1667, 0.6667, 0.3614], ["H", 0.3333, 0.0, 0.3614], ["H", 0.1667, 0.1667, 0.3614], ["H", 0.3333, 0.5, 0.3614], ["H", 0.5, 0.8333, 0.3614], ["H", 0.5, 0.3333, 0.3614], ["H", 0.6667, 0.6667, 0.3614], ["H", 0.8333, 0.0, 0.3614], ["H", 0.6667, 0.1667, 0.3614], ["H", 0.8333, 0.5, 0.3614], ["H", 0.0, 0.8333, 0.3614], ["H", 0.0, 0.3333, 0.3614], ["Si", 1.0, 0.5024, 0.9996], ["Si", 0.1667, 0.8348, 0.9999], ["Si", 0.9961, 0.9973, 0.9999], ["Si", 0.1639, 0.3313, 0.9992], ["Si", 0.3316, 0.6648, 0.9993], ["Si", 0.3343, 0.1673, 0.9995], ["Si", 0.4978, 0.4974, 0.9994], ["Si", 0.6634, 0.832, 0.9998], ["Si", 0.4989, 0.9998, 0.9994], ["Si", 0.6676, 0.3336, 0.9994], ["Si", 0.8334, 0.6672, 0.9993], ["Si", 0.8316, 0.1651, 1.0], ["C", 0.1674, 0.6675, 0.0142], ["C", 0.3336, 0.0016, 0.0143], ["C", 0.1649, 0.1654, 0.0136], ["C", 0.3309, 0.4974, 0.0136], ["C", 0.4978, 0.8315, 0.0143], ["C", 0.4998, 0.3335, 0.0143], ["C", 0.6639, 0.6653, 0.0138], ["C", 0.8304, 0.998, 0.0143], ["C", 0.6665, 0.1662, 0.0141], ["C", 0.8333, 0.5009, 0.0143], ["C", 0.999, 0.8336, 0.0145], ["C", 0.999, 0.3328, 0.0139], ["Si", 0.1669, 0.6669, 0.0579], ["Si", 0.3336, 0.0005, 0.058], ["Si", 0.1664, 0.1664, 0.0578], ["Si", 0.3329, 0.4995, 0.0578], ["Si", 0.4995, 0.8329, 0.058], ["Si", 0.5, 0.3334, 0.058], ["Si", 0.666, 0.6662, 0.0578], ["Si", 0.8326, 0.9995, 0.0581], ["Si", 0.6668, 0.1667, 0.0579], ["Si", 0.8334, 0.5002, 0.0579], ["Si", 0.9998, 0.8334, 0.058], ["Si", 0.9999, 0.3332, 0.0579], ["C", 0.1667, 0.5, 0.0726], ["C", 0.3333, 0.8333, 0.0726], ["C", 0.1667, 1.0, 0.0726], ["C", 0.3333, 0.3333, 0.0726], ["C", 0.5, 0.6667, 0.0726], ["C", 0.5, 0.1667, 0.0726], ["C", 0.6667, 0.5, 0.0726], ["C", 0.8333, 0.8333, 0.0726], ["C", 0.6667, 1.0, 0.0726], ["C", 0.8333, 0.3333, 0.0726], ["C", 0.0, 0.6667, 0.0726], ["C", 0.0, 0.1667, 0.0726], ["Si", 0.1667, 0.5, 0.1164], ["Si", 0.3333, 0.8333, 0.1164], ["Si", 0.1667, 1.0, 0.1164], ["Si", 0.3333, 0.3333, 0.1164], ["Si", 0.5, 0.6667, 0.1164], ["Si", 0.5, 0.1667, 0.1164], ["Si", 0.6667, 0.5, 0.1164], ["Si", 0.8333, 0.8333, 0.1164], ["Si", 0.6667, 1.0, 0.1164], ["Si", 0.8333, 0.3333, 0.1164], ["Si", 0.0, 0.6667, 0.1164], ["Si", 0.0, 0.1667, 0.1164], ["C", 0.1667, 0.6667, 0.131], ["C", 0.3333, 0.0, 0.131], ["C", 0.1667, 0.1667, 0.131], ["C", 0.3333, 0.5, 0.131], ["C", 0.5, 0.8333, 0.131], ["C", 0.5, 0.3333, 0.131], ["C", 0.6667, 0.6667, 0.131], ["C", 0.8333, 0.0, 0.131], ["C", 0.6667, 0.1667, 0.131], ["C", 0.8333, 0.5, 0.131], ["C", 0.0, 0.8333, 0.131], ["C", 0.0, 0.3333, 0.131], ["Si", 0.1667, 0.6667, 0.1747], ["Si", 0.3333, 0.0, 0.1747], ["Si", 0.1667, 0.1667, 0.1747], ["Si", 0.3333, 0.5, 0.1747], ["Si", 0.5, 0.8333, 0.1747], ["Si", 0.5, 0.3333, 0.1747], ["Si", 0.6667, 0.6667, 0.1747], ["Si", 0.8333, 0.0, 0.1747], ["Si", 0.6667, 0.1667, 0.1747], ["Si", 0.8333, 0.5, 0.1747], ["Si", 0.0, 0.8333, 0.1747], ["Si", 0.0, 0.3333, 0.1747], ["C", 1.0, 0.5, 0.1891], ["C", 0.1667, 0.8333, 0.1891], ["C", 0.0, 0.0, 0.1891], ["C", 0.1667, 0.3333, 0.1891], ["C", 0.3333, 0.6667, 0.1891], ["C", 0.3333, 0.1667, 0.1891], ["C", 0.5, 0.5, 0.1891], ["C", 0.6667, 0.8333, 0.1891], ["C", 0.5, 1.0, 0.1891], ["C", 0.6667, 0.3333, 0.1891], ["C", 0.8333, 0.6667, 0.1891], ["C", 0.8333, 0.1667, 0.1891], ["Si", 1.0, 0.5, 0.2329], ["Si", 0.1667, 0.8333, 0.2329], ["Si", 0.0, 0.0, 0.2329], ["Si", 0.1667, 0.3333, 0.2329], ["Si", 0.3333, 0.6667, 0.2329], ["Si", 0.3333, 0.1667, 0.2329], ["Si", 0.5, 0.5, 0.2329], ["Si", 0.6667, 0.8333, 0.2329], ["Si", 0.5, 1.0, 0.2329], ["Si", 0.6667, 0.3333, 0.2329], ["Si", 0.8333, 0.6667, 0.2329], ["Si", 0.8333, 0.1667, 0.2329], ["C", 0.1667, 0.6667, 0.2474], ["C", 0.3333, 0.0, 0.2474], ["C", 0.1667, 0.1667, 0.2474], ["C", 0.3333, 0.5, 0.2474], ["C", 0.5, 0.8333, 0.2474], ["C", 0.5, 0.3333, 0.2474], ["C", 0.6667, 0.6667, 0.2474], ["C", 0.8333, 0.0, 0.2474], ["C", 0.6667, 0.1667, 0.2474], ["C", 0.8333, 0.5, 0.2474], ["C", 0.0, 0.8333, 0.2474], ["C", 0.0, 0.3333, 0.2474], ["H", 0.1667, 0.6667, 0.2722], ["H", 0.3333, 0.0, 0.2722], ["H", 0.1667, 0.1667, 0.2722], ["H", 0.3333, 0.5, 0.2722], ["H", 0.5, 0.8333, 0.2722], ["H", 0.5, 0.3333, 0.2722], ["H", 0.6667, 0.6667, 0.2722], ["H", 0.8333, 0.0, 0.2722], ["H", 0.6667, 0.1667, 0.2722], ["H", 0.8333, 0.5, 0.2722], ["H", 0.0, 0.8333, 0.2722], ["H", 0.0, 0.3333, 0.2722], ["O", 0.1614, 0.3292, 0.9599], ["O", 0.3021, 0.1475, 0.7856], ["Sc", 0.4813, 0.1448, 0.8146], ["Al", 0.961, 0.1307, 0.7683], ["O", 0.1481, 0.9892, 0.9013], ["O", 0.8115, 0.6367, 0.7871], ["Sc", 0.9984, 0.4895, 0.8729], ["Sc", 0.1311, 0.9534, 0.7596], ["Sc", 0.1615, 0.1409, 0.9346], ["Sc", 0.0033, 0.1723, 0.6991], ["Sc", 0.1419, 0.3082, 0.8712], ["O", 0.649, 0.6512, 0.8452], ["Sc", 0.9956, 0.6601, 0.706], ["O", 0.6771, 0.3443, 0.6722], ["O", 0.1449, 0.4547, 0.903], ["O", 0.6634, 0.8336, 0.9608], ["O", 0.662, 0.3301, 0.9622], ["O", 0.5031, 0.1755, 0.9002], ["O", 0.9889, 0.0033, 0.9616], ["O", 0.3099, 0.8145, 0.9019], ["O", 0.8004, 0.9521, 0.8434], ["Sc", 0.1286, 0.8013, 0.9197], ["O", 0.3342, 0.167, 0.6702], ["O", 0.4945, 0.0065, 0.7804], ["Al", 0.1596, 0.1483, 0.8077], ["Sc", 0.7995, 0.796, 0.8103], ["Sc", 0.6253, 0.7986, 0.8738], ["O", 0.3075, 0.3041, 0.9049], ["O", 0.1495, 0.8133, 0.7852], ["O", 0.4933, 0.6715, 0.9091], ["O", 0.1585, 0.1452, 0.7291], ["O", 0.8129, 0.1301, 0.7886], ["O", 0.4941, 0.4938, 0.9602], ["Sc", 0.4995, 0.6553, 0.7573], ["Sc", 0.8247, 0.3198, 0.8106], ["Sc", 0.8179, 0.3197, 0.7033], ["O", 0.5007, 0.499, 0.6702], ["O", 0.3248, 0.664, 0.6719], ["O", 0.5175, 0.8518, 0.8431], ["Sc", 0.1664, 0.4836, 0.8096], ["Sc", 0.8092, 0.8247, 0.705], ["Al", 0.6802, 0.4859, 0.7634], ["O", 0.0045, 0.337, 0.8426], ["O", 0.688, 0.8396, 0.6726], ["O", 0.8039, 0.8195, 0.9012], ["O", 0.6483, 0.5026, 0.906], ["O", 0.0054, 0.8417, 0.7231], ["O", 0.8306, 0.6677, 0.6741], ["Sc", 0.6623, 0.9941, 0.7525], ["Sc", 0.8233, 0.9991, 0.9328], ["O", 0.4936, 0.9946, 0.6707], ["O", 0.3374, 0.0002, 0.8447], ["Sc", 0.3327, 0.1446, 0.8745], ["O", 0.1601, 0.337, 0.672], ["O", 0.0003, 0.0008, 0.7888], ["O", 0.8454, 0.3185, 0.9001], ["O", 0.8451, 0.1795, 0.6721], ["Sc", 0.6762, 0.6592, 0.9351], ["Sc", 0.3112, 0.7975, 0.7652], ["O", 0.9737, 0.6425, 0.8955], ["Sc", 0.6306, 0.4836, 0.6984], ["O", 0.003, 0.5009, 0.9621], ["O", 0.3331, 0.6456, 0.7855], ["O", 0.4834, 0.8223, 0.7342], ["Sc", 0.9896, 0.6528, 0.8109], ["Sc", 0.3238, 0.8153, 0.8557], ["Sc", 0.505, 0.1594, 0.7472], ["O", 0.8289, 0.6739, 0.9621], ["O", 0.9981, 0.5043, 0.6741], ["O", 0.6614, 0.1394, 0.8364], ["Sc", 0.3263, 0.4981, 0.9298], ["Sc", 0.6667, 0.156, 0.8849], ["O", 0.1334, 0.2766, 0.7848], ["O", 0.4968, 0.9902, 0.9622], ["O", 0.6563, 0.8477, 0.7878], ["O", 0.1443, 0.1339, 0.8477], ["Sc", 0.9759, 0.3445, 0.936], ["O", 0.8082, 0.4928, 0.7275], ["O", 0.3361, 0.1785, 0.9612], ["O", 0.1708, 0.834, 0.6725], ["O", 0.1663, 0.838, 0.9628], ["O", 0.6463, 0.3146, 0.7844], ["O", 0.3378, 0.6578, 0.9609], ["O", 0.6674, 0.6527, 0.7307], ["O", 0.5084, 0.4887, 0.7816], ["Sc", 0.1887, 0.5014, 0.7043], ["O", 0.8392, 0.4818, 0.8431], ["O", 0.5146, 0.3462, 0.7345], ["O", 0.9433, 0.7921, 0.8423], ["O", 0.8596, 0.0226, 0.7344], ["Sc", 0.7945, 0.6071, 0.8724], ["O", 0.0016, 0.3289, 0.7235], ["Sc", 0.972, 0.9583, 0.8714], ["Sc", 0.3649, 0.8411, 0.6977], ["Sc", 0.4828, 0.472, 0.8278], ["O", 0.652, 0.9746, 0.9044], ["O", 0.1824, 0.6778, 0.7246], ["Sc", 0.4666, 0.8398, 0.9331], ["O", 0.9914, 0.4826, 0.7902], ["O", 0.8395, 0.1618, 0.9614], ["O", 0.3341, 0.4931, 0.7323], ["O", 0.0037, 0.0035, 0.6725], ["O", 0.6649, 0.1546, 0.728], ["O", 0.9944, 0.1331, 0.9042], ["O", 0.3125, 0.9822, 0.7304], ["Al", 0.675, 0.9829, 0.8195], ["Sc", 0.3213, 0.323, 0.7517], ["O", 0.4657, 0.2898, 0.8419], ["Sc", 0.5237, 0.3217, 0.9324], ["Sc", 0.1902, 0.0186, 0.6956], ["O", 0.1497, 0.6385, 0.8399], ["O", 0.2948, 0.4443, 0.8401]]}, "structure_after_r2scan": {"lattice_angstrom": [[9.228, 5.328, 0.0], [-9.228, 5.328, 0.0], [0.0, 0.0, 43.253]], "sites_fractional": [["Si", 0.9994, 0.5007, 0.6348], ["Si", 0.1682, 0.8336, 0.6334], ["Si", 0.9997, 0.0011, 0.6333], ["Si", 0.1667, 0.3346, 0.6338], ["Si", 0.3338, 0.6661, 0.6335], ["Si", 0.3356, 0.1687, 0.6329], ["Si", 0.499, 0.5001, 0.6332], ["Si", 0.6687, 0.8341, 0.6351], ["Si", 0.5, 0.0003, 0.6335], ["Si", 0.6663, 0.3337, 0.634], ["Si", 0.8312, 0.6666, 0.6347], ["Si", 0.8336, 0.168, 0.6339], ["C", 0.1661, 0.6663, 0.6197], ["C", 0.3331, 0.0, 0.6187], ["C", 0.1665, 0.1677, 0.6193], ["C", 0.3325, 0.4999, 0.6191], ["C", 0.5013, 0.833, 0.6198], ["C", 0.5014, 0.3342, 0.6188], ["C", 0.6673, 0.6677, 0.6194], ["C", 0.8339, 0.0015, 0.6196], ["C", 0.6672, 0.1676, 0.6196], ["C", 0.8339, 0.5016, 0.6201], ["C", 0.9996, 0.8332, 0.6203], ["C", 0.0, 0.3353, 0.6196], ["Si", 0.1663, 0.6663, 0.5756], ["Si", 0.3332, 0.9997, 0.5754], ["Si", 0.1664, 0.1669, 0.5755], ["Si", 0.333, 0.4999, 0.5755], ["Si", 0.5004, 0.8329, 0.5758], ["Si", 0.5004, 0.3333, 0.5754], ["Si", 0.667, 0.6669, 0.5758], ["Si", 0.8333, 0.0003, 0.5757], ["Si", 0.6667, 0.1668, 0.5757], ["Si", 0.8334, 0.5004, 0.5759], ["Si", 0.9996, 0.8331, 0.5757], ["Si", 0.9999, 0.3339, 0.5757], ["C", 0.1667, 0.5, 0.5609], ["C", 0.3333, 0.8333, 0.5609], ["C", 0.1667, 1.0, 0.5609], ["C", 0.3333, 0.3333, 0.5609], ["C", 0.5, 0.6667, 0.5609], ["C", 0.5, 0.1667, 0.5609], ["C", 0.6667, 0.5, 0.5609], ["C", 0.8333, 0.8333, 0.5609], ["C", 0.6667, 1.0, 0.5609], ["C", 0.8333, 0.3333, 0.5609], ["C", 0.0, 0.6667, 0.5609], ["C", 0.0, 0.1667, 0.5609], ["Si", 0.1667, 0.5, 0.5172], ["Si", 0.3333, 0.8333, 0.5172], ["Si", 0.1667, 1.0, 0.5172], ["Si", 0.3333, 0.3333, 0.5172], ["Si", 0.5, 0.6667, 0.5172], ["Si", 0.5, 0.1667, 0.5172], ["Si", 0.6667, 0.5, 0.5172], ["Si", 0.8333, 0.8333, 0.5172], ["Si", 0.6667, 1.0, 0.5172], ["Si", 0.8333, 0.3333, 0.5172], ["Si", 0.0, 0.6667, 0.5172], ["Si", 0.0, 0.1667, 0.5172], ["C", 0.1667, 0.6667, 0.5026], ["C", 0.3333, 0.0, 0.5026], ["C", 0.1667, 0.1667, 0.5026], ["C", 0.3333, 0.5, 0.5026], ["C", 0.5, 0.8333, 0.5026], ["C", 0.5, 0.3333, 0.5026], ["C", 0.6667, 0.6667, 0.5026], ["C", 0.8333, 0.0, 0.5026], ["C", 0.6667, 0.1667, 0.5026], ["C", 0.8333, 0.5, 0.5026], ["C", 0.0, 0.8333, 0.5026], ["C", 0.0, 0.3333, 0.5026], ["Si", 0.1667, 0.6667, 0.4589], ["Si", 0.3333, 0.0, 0.4589], ["Si", 0.1667, 0.1667, 0.4589], ["Si", 0.3333, 0.5, 0.4589], ["Si", 0.5, 0.8333, 0.4589], ["Si", 0.5, 0.3333, 0.4589], ["Si", 0.6667, 0.6667, 0.4589], ["Si", 0.8333, 0.0, 0.4589], ["Si", 0.6667, 0.1667, 0.4589], ["Si", 0.8333, 0.5, 0.4589], ["Si", 0.0, 0.8333, 0.4589], ["Si", 0.0, 0.3333, 0.4589], ["C", 1.0, 0.5, 0.4445], ["C", 0.1667, 0.8333, 0.4445], ["C", 0.0, 0.0, 0.4445], ["C", 0.1667, 0.3333, 0.4445], ["C", 0.3333, 0.6667, 0.4445], ["C", 0.3333, 0.1667, 0.4445], ["C", 0.5, 0.5, 0.4445], ["C", 0.6667, 0.8333, 0.4445], ["C", 0.5, 1.0, 0.4445], ["C", 0.6667, 0.3333, 0.4445], ["C", 0.8333, 0.6667, 0.4445], ["C", 0.8333, 0.1667, 0.4445], ["Si", 1.0, 0.5, 0.4007], ["Si", 0.1667, 0.8333, 0.4007], ["Si", 0.0, 0.0, 0.4007], ["Si", 0.1667, 0.3333, 0.4007], ["Si", 0.3333, 0.6667, 0.4007], ["Si", 0.3333, 0.1667, 0.4007], ["Si", 0.5, 0.5, 0.4007], ["Si", 0.6667, 0.8333, 0.4007], ["Si", 0.5, 1.0, 0.4007], ["Si", 0.6667, 0.3333, 0.4007], ["Si", 0.8333, 0.6667, 0.4007], ["Si", 0.8333, 0.1667, 0.4007], ["C", 0.1667, 0.6667, 0.3862], ["C", 0.3333, 0.0, 0.3862], ["C", 0.1667, 0.1667, 0.3862], ["C", 0.3333, 0.5, 0.3862], ["C", 0.5, 0.8333, 0.3862], ["C", 0.5, 0.3333, 0.3862], ["C", 0.6667, 0.6667, 0.3862], ["C", 0.8333, 0.0, 0.3862], ["C", 0.6667, 0.1667, 0.3862], ["C", 0.8333, 0.5, 0.3862], ["C", 0.0, 0.8333, 0.3862], ["C", 0.0, 0.3333, 0.3862], ["H", 0.1667, 0.6667, 0.3614], ["H", 0.3333, 0.0, 0.3614], ["H", 0.1667, 0.1667, 0.3614], ["H", 0.3333, 0.5, 0.3614], ["H", 0.5, 0.8333, 0.3614], ["H", 0.5, 0.3333, 0.3614], ["H", 0.6667, 0.6667, 0.3614], ["H", 0.8333, 0.0, 0.3614], ["H", 0.6667, 0.1667, 0.3614], ["H", 0.8333, 0.5, 0.3614], ["H", 0.0, 0.8333, 0.3614], ["H", 0.0, 0.3333, 0.3614], ["Si", 0.0003, 0.5018, 0.9996], ["Si", 0.1671, 0.8341, 0.0001], ["Si", 0.9969, 0.9967, 0.0001], ["Si", 0.1643, 0.3308, 0.9993], ["Si", 0.332, 0.6643, 0.9994], ["Si", 0.3348, 0.1664, 0.9997], ["Si", 0.4984, 0.4967, 0.9996], ["Si", 0.6643, 0.8315, 0.0], ["Si", 0.4993, 0.999, 0.9996], ["Si", 0.668, 0.3328, 0.9997], ["Si", 0.8344, 0.6666, 0.9994], ["Si", 0.8319, 0.1646, 0.0001], ["C", 0.1676, 0.6668, 0.0141], ["C", 0.3341, 0.0009, 0.0144], ["C", 0.1656, 0.165, 0.0136], ["C", 0.3316, 0.4971, 0.0136], ["C", 0.4984, 0.831, 0.0142], ["C", 0.5003, 0.3328, 0.0143], ["C", 0.6647, 0.6648, 0.0138], ["C", 0.8312, 0.9978, 0.0143], ["C", 0.6668, 0.1656, 0.0141], ["C", 0.8338, 0.5002, 0.0142], ["C", 0.9996, 0.833, 0.0145], ["C", 0.9993, 0.3323, 0.0139], ["Si", 0.1669, 0.6667, 0.0579], ["Si", 0.3336, 0.0003, 0.058], ["Si", 0.1664, 0.1663, 0.0579], ["Si", 0.3329, 0.4993, 0.0579], ["Si", 0.4995, 0.8327, 0.058], ["Si", 0.5001, 0.3333, 0.058], ["Si", 0.666, 0.6661, 0.0579], ["Si", 0.8326, 0.9994, 0.0582], ["Si", 0.6667, 0.1664, 0.0579], ["Si", 0.8335, 0.5001, 0.0579], ["Si", 0.9998, 0.8332, 0.058], ["Si", 0.9998, 0.3331, 0.0579], ["C", 0.1667, 0.5, 0.0726], ["C", 0.3333, 0.8333, 0.0726], ["C", 0.1667, 1.0, 0.0726], ["C", 0.3333, 0.3333, 0.0726], ["C", 0.5, 0.6667, 0.0726], ["C", 0.5, 0.1667, 0.0726], ["C", 0.6667, 0.5, 0.0726], ["C", 0.8333, 0.8333, 0.0726], ["C", 0.6667, 1.0, 0.0726], ["C", 0.8333, 0.3333, 0.0726], ["C", 0.0, 0.6667, 0.0726], ["C", 0.0, 0.1667, 0.0726], ["Si", 0.1667, 0.5, 0.1164], ["Si", 0.3333, 0.8333, 0.1164], ["Si", 0.1667, 1.0, 0.1164], ["Si", 0.3333, 0.3333, 0.1164], ["Si", 0.5, 0.6667, 0.1164], ["Si", 0.5, 0.1667, 0.1164], ["Si", 0.6667, 0.5, 0.1164], ["Si", 0.8333, 0.8333, 0.1164], ["Si", 0.6667, 1.0, 0.1164], ["Si", 0.8333, 0.3333, 0.1164], ["Si", 0.0, 0.6667, 0.1164], ["Si", 0.0, 0.1667, 0.1164], ["C", 0.1667, 0.6667, 0.131], ["C", 0.3333, 0.0, 0.131], ["C", 0.1667, 0.1667, 0.131], ["C", 0.3333, 0.5, 0.131], ["C", 0.5, 0.8333, 0.131], ["C", 0.5, 0.3333, 0.131], ["C", 0.6667, 0.6667, 0.131], ["C", 0.8333, 0.0, 0.131], ["C", 0.6667, 0.1667, 0.131], ["C", 0.8333, 0.5, 0.131], ["C", 0.0, 0.8333, 0.131], ["C", 0.0, 0.3333, 0.131], ["Si", 0.1667, 0.6667, 0.1747], ["Si", 0.3333, 0.0, 0.1747], ["Si", 0.1667, 0.1667, 0.1747], ["Si", 0.3333, 0.5, 0.1747], ["Si", 0.5, 0.8333, 0.1747], ["Si", 0.5, 0.3333, 0.1747], ["Si", 0.6667, 0.6667, 0.1747], ["Si", 0.8333, 0.0, 0.1747], ["Si", 0.6667, 0.1667, 0.1747], ["Si", 0.8333, 0.5, 0.1747], ["Si", 0.0, 0.8333, 0.1747], ["Si", 0.0, 0.3333, 0.1747], ["C", 1.0, 0.5, 0.1891], ["C", 0.1667, 0.8333, 0.1891], ["C", 0.0, 0.0, 0.1891], ["C", 0.1667, 0.3333, 0.1891], ["C", 0.3333, 0.6667, 0.1891], ["C", 0.3333, 0.1667, 0.1891], ["C", 0.5, 0.5, 0.1891], ["C", 0.6667, 0.8333, 0.1891], ["C", 0.5, 1.0, 0.1891], ["C", 0.6667, 0.3333, 0.1891], ["C", 0.8333, 0.6667, 0.1891], ["C", 0.8333, 0.1667, 0.1891], ["Si", 1.0, 0.5, 0.2329], ["Si", 0.1667, 0.8333, 0.2329], ["Si", 0.0, 0.0, 0.2329], ["Si", 0.1667, 0.3333, 0.2329], ["Si", 0.3333, 0.6667, 0.2329], ["Si", 0.3333, 0.1667, 0.2329], ["Si", 0.5, 0.5, 0.2329], ["Si", 0.6667, 0.8333, 0.2329], ["Si", 0.5, 1.0, 0.2329], ["Si", 0.6667, 0.3333, 0.2329], ["Si", 0.8333, 0.6667, 0.2329], ["Si", 0.8333, 0.1667, 0.2329], ["C", 0.1667, 0.6667, 0.2474], ["C", 0.3333, 0.0, 0.2474], ["C", 0.1667, 0.1667, 0.2474], ["C", 0.3333, 0.5, 0.2474], ["C", 0.5, 0.8333, 0.2474], ["C", 0.5, 0.3333, 0.2474], ["C", 0.6667, 0.6667, 0.2474], ["C", 0.8333, 0.0, 0.2474], ["C", 0.6667, 0.1667, 0.2474], ["C", 0.8333, 0.5, 0.2474], ["C", 0.0, 0.8333, 0.2474], ["C", 0.0, 0.3333, 0.2474], ["H", 0.1667, 0.6667, 0.2722], ["H", 0.3333, 0.0, 0.2722], ["H", 0.1667, 0.1667, 0.2722], ["H", 0.3333, 0.5, 0.2722], ["H", 0.5, 0.8333, 0.2722], ["H", 0.5, 0.3333, 0.2722], ["H", 0.6667, 0.6667, 0.2722], ["H", 0.8333, 0.0, 0.2722], ["H", 0.6667, 0.1667, 0.2722], ["H", 0.8333, 0.5, 0.2722], ["H", 0.0, 0.8333, 0.2722], ["H", 0.0, 0.3333, 0.2722], ["O", 0.1619, 0.3279, 0.96], ["O", 0.3019, 0.1448, 0.7855], ["Sc", 0.4807, 0.1415, 0.8149], ["Al", 0.9598, 0.1265, 0.7687], ["O", 0.1483, 0.9865, 0.9016], ["O", 0.8089, 0.6322, 0.7874], ["Sc", 0.999, 0.4868, 0.8731], ["Sc", 0.1286, 0.9503, 0.7593], ["Sc", 0.1624, 0.1391, 0.935], ["Sc", 0.0013, 0.1708, 0.6989], ["Sc", 0.1426, 0.3057, 0.8713], ["O", 0.6499, 0.6487, 0.8455], ["Sc", 0.9937, 0.6575, 0.7055], ["O", 0.6752, 0.3428, 0.6721], ["O", 0.1458, 0.4528, 0.903], ["O", 0.6643, 0.8323, 0.9609], ["O", 0.6635, 0.3304, 0.9624], ["O", 0.5036, 0.1734, 0.9004], ["O", 0.9898, 0.0021, 0.9617], ["O", 0.3099, 0.8122, 0.9021], ["O", 0.8011, 0.9496, 0.8437], ["Sc", 0.1283, 0.7984, 0.9203], ["O", 0.3322, 0.1652, 0.6704], ["O", 0.4924, 0.004, 0.7802], ["Al", 0.1594, 0.1446, 0.8078], ["Sc", 0.7985, 0.793, 0.8105], ["Sc", 0.626, 0.7959, 0.8742], ["O", 0.3078, 0.3022, 0.9051], ["O", 0.1484, 0.8111, 0.7851], ["O", 0.4945, 0.6697, 0.9094], ["O", 0.1564, 0.1423, 0.7292], ["O", 0.8125, 0.1265, 0.7891], ["O", 0.4949, 0.4924, 0.9603], ["Sc", 0.4983, 0.6533, 0.7572], ["Sc", 0.8245, 0.3175, 0.8108], ["Sc", 0.8151, 0.3166, 0.7029], ["O", 0.4992, 0.4982, 0.6703], ["O", 0.3238, 0.663, 0.6718], ["O", 0.5188, 0.8507, 0.8436], ["Sc", 0.1665, 0.4813, 0.8097], ["Sc", 0.8079, 0.8229, 0.7044], ["Al", 0.6785, 0.4827, 0.7634], ["O", 0.0044, 0.3348, 0.8428], ["O", 0.6856, 0.8379, 0.6726], ["O", 0.805, 0.8176, 0.9014], ["O", 0.6488, 0.5012, 0.9062], ["O", 0.0035, 0.8388, 0.723], ["O", 0.8289, 0.6657, 0.6741], ["Sc", 0.661, 0.9926, 0.7526], ["Sc", 0.8243, 0.9976, 0.9333], ["O", 0.4925, 0.9942, 0.6708], ["O", 0.3375, 0.9971, 0.845], ["Sc", 0.3332, 0.142, 0.8748], ["O", 0.1585, 0.3347, 0.672], ["O", 0.9993, 0.9973, 0.789], ["O", 0.8459, 0.3148, 0.9], ["O", 0.8431, 0.1771, 0.6721], ["Sc", 0.6777, 0.6579, 0.9356], ["Sc", 0.3088, 0.7946, 0.7648], ["O", 0.9756, 0.6416, 0.8951], ["Sc", 0.6287, 0.4818, 0.6982], ["O", 0.0048, 0.5001, 0.962], ["O", 0.3318, 0.6443, 0.7855], ["O", 0.4822, 0.8207, 0.7342], ["Sc", 0.9897, 0.6508, 0.8111], ["Sc", 0.3236, 0.8122, 0.8561], ["Sc", 0.5021, 0.1569, 0.7473], ["O", 0.8312, 0.6736, 0.9621], ["O", 0.9969, 0.5026, 0.674], ["O", 0.6613, 0.1365, 0.8366], ["Sc", 0.3269, 0.4967, 0.9303], ["Sc", 0.6666, 0.1526, 0.8851], ["O", 0.1323, 0.2729, 0.7851], ["O", 0.4985, 0.9898, 0.9623], ["O", 0.6549, 0.8451, 0.7882], ["O", 0.1448, 0.1311, 0.8478], ["Sc", 0.9769, 0.3431, 0.9362], ["O", 0.8069, 0.4909, 0.7273], ["O", 0.3368, 0.1782, 0.9614], ["O", 0.1699, 0.8327, 0.6724], ["O", 0.1689, 0.8396, 0.9629], ["O", 0.6447, 0.3127, 0.7847], ["O", 0.339, 0.6571, 0.961], ["O", 0.6666, 0.6516, 0.7306], ["O", 0.5062, 0.4869, 0.7816], ["Sc", 0.1877, 0.4995, 0.7038], ["O", 0.8392, 0.4784, 0.8433], ["O", 0.5141, 0.3451, 0.7347], ["O", 0.9428, 0.7889, 0.8425], ["O", 0.8587, 0.0208, 0.7345], ["Sc", 0.7945, 0.6036, 0.8726], ["O", 0.0005, 0.3276, 0.7232], ["Sc", 0.9728, 0.9558, 0.8715], ["Sc", 0.3641, 0.8398, 0.6973], ["Sc", 0.4831, 0.4695, 0.828], ["O", 0.6531, 0.9725, 0.9046], ["O", 0.1806, 0.6755, 0.7243], ["Sc", 0.4673, 0.8392, 0.9334], ["O", 0.9909, 0.4799, 0.7904], ["O", 0.8405, 0.1608, 0.9615], ["O", 0.3311, 0.4906, 0.7325], ["O", 0.0022, 0.0018, 0.6725], ["O", 0.664, 0.1541, 0.7285], ["O", 0.9955, 0.1314, 0.9044], ["O", 0.3102, 0.9793, 0.7303], ["Al", 0.6764, 0.9808, 0.8199], ["Sc", 0.3191, 0.3206, 0.7517], ["O", 0.4647, 0.2868, 0.8419], ["Sc", 0.5246, 0.3199, 0.9329], ["Sc", 0.1885, 0.0167, 0.6954], ["O", 0.1498, 0.6352, 0.84], ["O", 0.2944, 0.4405, 0.84]]}, "definitions": "The barrier for holes is the channel's valence edge less the insulator's, and that for electrons is the insulator's conduction edge less the channel's. By our own rule, the glass's valence edge passes over one filled level for every 20 anions, which in oxides usually puts it 0.2 to 0.7 eV under the highest, and with nitrogen can put it further. Its conduction edge passes over up to as many empty levels that are spread over fewer than ten atoms.", "run_times": ["r²SCAN and HSE06 on the channel's crystal (8 atoms): 8 s on 16 vCPUs (Intel Xeon).", "melt, quench and vibrations of the glass with PET-MAD, 6 runs (105 atoms): 1,690 to 1,758 s each on 4 vCPUs (AMD EPYC).", "r²SCAN relaxation of the glass in the DFT code, 6 runs (105 atoms): 90 to 302 s each on 16 vCPUs (AMD EPYC, Intel Xeon).", "levels of the glass in the DFT code, once with HSE06 and twice with dielectric-dependent PBE0, 6 runs (105 atoms): 228 to 776 s each on 16 vCPUs (AMD EPYC, Intel Xeon).", "melt and quench of the insulator on the channel with PET-MAD, 10 runs (280 atoms): 780 to 4,178 s each on 16 vCPUs (AMD EPYC).", "r²SCAN relaxation of the stack in the DFT code, 10 runs (376 atoms): 167 to 543 s each on 16 vCPUs (AMD EPYC, Intel Xeon)."]}